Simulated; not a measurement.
{"formula": "TiW", "space_group": "I4/mmm", "property": "optical response and colour of a metal", "method": {"name": "r²SCAN", "program": "dft", "known_error": "In our tests on 21 metals, its reflectance near 633 nm missed the measured one by 4 percentage points in the median, but by 19 to 28 in copper, TiN and AuAl₂, and in an earlier test by 38 in VN."}, "notes": ["The spectrum is that of independent particles, without local fields or spin–orbit coupling. The free electrons' damping isn't calculated, but taken as 0.1 eV. The transitions between bands are smeared by 0.1 eV, and their lifetimes, which would smooth peaks and dips, are left out.", "A reflectance is a flat surface's at normal incidence, and the colour is that of its mirror reflection in daylight. They and ε are means over polarisations. The film is free-standing and has that mean ε, and the sunlight is AM1.5G. The sphere is far smaller than the wavelength, and a value for a range is a mean over photon energy.", "The lowest plasmon is taken as the first energy at which ε₁ rises through zero with an ε₂ under 2, or under 5 if that zero is sharp. The strongest peak of energy loss can lie far higher. Over 8 eV ε₁ often grazes zero, so the plasmon can be many eV wide, and another zero could have counted. Its energy hasn't been tested against measurement."], "values": {"unscreened_plasma_energy_of_free_electrons_eV": 4.97, "least_unscreened_plasma_energy_over_polarisations_eV": 3.89, "polarisation_of_plasmon_and_onset": "across c", "lowest_plasmon_eV": 15.05, "interband_onset_eV": null, "reflectance_percent": {"450 nm": 51, "550 nm": 50, "633 nm": 53, "650 nm": 55}, "permittivity_at_633_nm": {"ε1": -1.9, "ε2": 17}, "interband_ε2": {"0.5 eV": 106, "0.75 eV": 76, "1 eV": 52, "1.25 eV": 29, "1.5 eV": 20, "2 eV": 17, "3 eV": 17, "5 eV": 18}, "plasmonic_quality_−ε1/ε2_at_633_nm": 0.11, "colour_CIELAB": {"L*": 76, "a*": 3, "b*": 0, "C*": 3}, "sunlight_absorbed_by_an_opaque_piece_percent": 37, "daylight_through_a_10_nm_film_percent": 25, "width_of_hyperbolic_range_eV": 0.0, "absorption_of_a_small_sphere_in_water_um2_per_um3": {"400 to 700 nm": 14, "700 to 1350 nm": 4.6}, "mean_interband_ε2_from_800_to_2500_nm": 52}, "structure": {"cell": {"a": 4.493, "c": 12.791}, "sites": [["Ti", "4d", 0, 0.5, 0.25], ["Ti", "4e", 0, 0, 0.1173], ["W", "4c", 0, 0.5, 0], ["W", "4e", 0, 0, 0.3785]], "relaxed_in": "r²SCAN", "starting_structure": "a calculated one from the Open Quantum Materials Database"}, "ground_state": {"method": "r²SCAN", "program": "dft", "energy_above_hull_meV_per_atom": 75, "magnetic_order": "none"}, "notes_on_the_results": {"notes": ["The DFT code found the electrons' ground state again for the spectrum, with its own PAW datasets, at the structure that an earlier build had relaxed. Since the spectrum nears the absorption edge of a shell in those datasets' cores, the DFT code then generated new datasets on the fly, with more valence electrons, and repeated the SCF. The spectrum is from those. The spectrum's ε₁ includes, at each photon energy, the part from the empty bands above those that are summed, and from the atoms' cores where their datasets allow that.", "The free electrons' plasma energy is 4.97 eV (5.4 across c and 3.9 along c). The plasmon is given for light polarised across c, where the crystal conducts best. That polarisation's ε₁ first rises through zero at 2.05 eV, but with an ε₂ of 16 that is too damped to count as a plasmon. The lowest zero that is sharp, or has little loss, is the plasmon at 15.05 eV.", "Up to 8 eV, the mean ε₂ of the transitions between bands has a local peak of 21 at 4.5 eV. For light polarised across c, the ε₂ of the transitions between bands is already over 1 at 0.3 eV, the lowest energy that is looked at, so no onset is given. A clear window, in which it stays under 1 just above the plasmon, is looked for only where the plasmon lies under 5 eV.", "At 633 nm, depending on the polarisation, it reflects 52% across c and 55% along c, a contrast of 3 points.", "The absorption of a small sphere of it in water has no strong, clear peak between 0.5 and 5 eV, but rises to 29 μm² per μm³ by 5 eV. The sphere's plasmon needs ε₁ near −3.5 and a small ε₂.", "From 2.06 eV to 2.18 eV, ε₁ is negative for one polarisation and positive for another. But to count as hyperbolic it has to be larger in size than ε₂ in both, and no such range is 0.05 eV wide. Within that stretch it comes nearest at 2.09 eV, where ε is 0.57 + 16i across c and −0.71 + 19i along c.", "ε₁ only grazes zero at the plasmon of 15.05 eV, so a small change in ε₁ would remove that crossing. At energies just above the plasmon it stays under 0.01, and it turns negative again at 15.11 eV. Its widest positive stretch after that is from 21.57 eV to the spectrum's end, at 24.00 eV.", "The remaining notes are on the crystal's structure and ground state.", "Another structure of this formula, one from OQMD in space group Cmmm, lies 30 meV per atom below the crystal."]}, "run_times": {"this_property": ["r²SCAN single point with independent-particle optics (8 atoms, 512 k-points, 82 empty bands, k·p interpolation between the k-points): 2.0 min on 16 vCPUs (Intel Xeon)."]}}